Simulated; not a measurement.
{"formula": "Cs2AgAsI6", "space_group": "Fm-3m", "property": "relaxed structure and formation energy", "method": {"name": "r²SCAN+rVV10", "program": "our DFT code"}, "notes": ["A learned potential took the relaxation's first steps, and DFT finished it. No distortion of lower symmetry was looked for, except any that an order of spins or orbitals brings, so the crystal may be unstable against one.", "The values with spin–orbit coupling rest on a further run, with no atom moved. All the others leave it out. In our tests on six compounds, our DFT code and VASP differed by 0.01 eV per atom on average in the coupling's effect on the formation energy.", "The hull is built from a list of measured and predicted phases of these elements, in the same method. Most of those were relaxed by a learned potential and then loosely by DFT, which in a few left the potential's cell as it was.", "In our tests the cohesive energies of 22 transition metals missed by 0.4 eV per atom on average, and a compound carries its elements' errors in proportion.", "The formation energy is relative to bcc Cs, fcc Ag, grey As and solid I₂.", "Our list of phases has no other structure of this formula, so none was compared.", "r²SCAN+rVV10 puts Cu's and Ag's filled d levels too high, so such a compound's gap is typically 1 to 2 eV too narrow, and can close."], "caution": "Some of these results are doubtful; see the notes after them.", "values": {"formation_energy_eV_per_atom": -0.879, "energy_above_hull_meV_per_atom": 18, "cohesive_energy_eV_per_atom": 2.53, "band_gap_eV": 0.43, "gap_is_direct": false, "least_direct_gap_eV": 1.33, "density_g_per_cm3": 5.1, "volume_Å3_per_atom": 39.37, "magnetic_order": "none", "formation_energy_with_spin_orbit_eV_per_atom": -0.868, "band_gap_with_spin_orbit_eV": 0.36, "least_direct_gap_with_spin_orbit_eV": 1.08, "dimensions_of_bonding": 3, "is_polar": false, "nearest_neighbours_Å": {"As–I": 2.87, "Ag–I": 2.95, "Cs–I": 4.11}, "neighbours": {"Cs": "12 I at 4.11 Å [CsI₁₂ cuboctahedron]", "Ag": "6 I at 2.95 Å [AgI₆ octahedron]", "As": "6 I at 2.87 Å [AsI₆ octahedron]", "I": "1 As at 2.87 Å, 1 Ag at 2.95 Å (As–I–Ag 180°) and 4 Cs at 4.11 Å"}, "lowest_mixture_of_other_formulas": [{"formula": "Cs3As2I9", "space_group": "P6_3/mmc", "share_of_atoms": 0.7, "formation_energy_eV_per_atom": -0.945, "structure_is_by_analogy": true}, {"formula": "CsAg2I3", "space_group": "Pnma", "share_of_atoms": 0.3, "formation_energy_eV_per_atom": -0.788, "structure_is_from": "the Materials Project"}], "energy_above_that_mixture_meV_per_atom": 18}, "structure": {"cell": {"a": 11.635}, "sites": [["Cs", "8c", 0.25, 0.25, 0.25], ["Ag", "4a", 0, 0, 0], ["As", "4b", 0.5, 0.5, 0.5], ["I", "24e", 0.2536, 0, 0]], "relaxed_in": "r²SCAN+rVV10", "before_relaxation": {"source": "a calculated one from the Alexandria database", "space_group": "Fm-3m", "cell": {"a": 11.854}, "sites": [["Cs", "8c", 0.25, 0.25, 0.25], ["Ag", "4a", 0, 0, 0], ["As", "4b", 0.5, 0.5, 0.5], ["I", "24e", 0.2548, 0, 0]]}}, "notes_on_the_results": {"notes": ["With a gap as narrow as this crystal's, r²SCAN+rVV10 can put the wrong valley lowest, as it does in Ge.", "Through its 6 I, Ag shares corners with 6 As. Through its 6 I, As shares corners with 6 Ag. That count leaves out Cs.", "No moments survive from a start with parallel spins.", "The band gap is indirect, from X to L. The least direct gap lies at a point near k = (0.49, 0.46, 0.46). Here k is in the reciprocal axes of the conventional cell."], "on_the_method": {"known_error": "On compounds with a large volume per atom in our tests, it missed measured formation enthalpies by 0.06 eV per atom and volumes by 1.7% on average. Its competing phases and elements may have used any of our builds. Put on one zero, their energies agreed within 0.13 meV per atom in nine of ten, but about one magnetic run in fifty ended in another state."}}, "run_times": {"relaxation_and_ground_state": ["The learned potential PET-MAD, first guess at the structure, which DFT may not use (10 atoms): 11 s on 4 vCPUs (Intel Xeon).", "Our DFT code, r²SCAN+rVV10 single point, 2 runs (10 atoms, 3×3×3 k-mesh): 9 s (spin-polarised) and 9 s on 4 vCPUs (Intel Xeon).", "Our DFT code, r²SCAN+rVV10 relaxation (10 atoms, 3×3×3 k-mesh, 5 steps): 10 s on 4 vCPUs (Intel Xeon).", "Our DFT code, r²SCAN+rVV10 relaxation (10 atoms, 5×5×5 k-mesh, 3 steps): 12 s on 16 vCPUs (Intel Xeon).", "Our DFT code, r²SCAN+rVV10 single point with band energies, 2 runs (10 atoms, 4×4×4 k-mesh): 8 s (bands at 34 k-points) and 13 s (bands at 36 k-points) on 16 vCPUs (Intel Xeon).", "Our DFT code, r²SCAN+rVV10 single point with band energies, 2 runs (10 atoms, 4×4×4 k-mesh): 19 s (bands at 21 k-points) and 20 s (bands at 15 k-points) on 4 vCPUs (Intel Xeon).", "Our DFT code, r²SCAN+rVV10+SOC single point with band energies (10 atoms, 3×3×3 k-mesh, bands at 8 k-points): 7 s on 16 vCPUs (AMD EPYC).", "Together these used 16 vCPU-minutes."]}}